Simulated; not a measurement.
{"material": "amorphous Ta₄₀Si₃₉Hf₂₁ oxide", "nominal_atomic_percent": {"Hf": 6.56, "O": 68.75, "Si": 12.19, "Ta": 12.5}, "how_its_cells_were_made": "The learned potential PET-MAD-S 1.6 cooled 6 melts of about 99 atoms (starting temperature 4300 to 4500 K) at 95 to 99 K/ps, with its pressure corrected to DFT's, to 45% of their starting temperature, and then to 300 K in a few ps. VASP, in r²SCAN+rVV10 without spin, then relaxed each glass's atoms and volume at 0 K. Springs kept the hot anions from pairing. So fast a quench leaves more disorder than a real glass has, and the composition may really crystallise or unmix.", "cell": "Number 5 of 6. One cell's values scatter about the glass's.", "atoms_in_the_cell": {"Hf": 6, "O": 71, "Si": 12, "Ta": 14}, "structure": {"method": "A learned potential's quench, last relaxed in r²SCAN+rVV10 by our DFT code.", "cubic_cell_side_angstrom": 11.287, "positions_angstrom": {"Hf": [[3.63, 6.88, 6.98], [3.69, 7.03, 0.6], [1.02, 8.85, 0.48], [10.24, 6.8, 5.59], [8.62, 3.6, 3.56], [8.46, 6.15, 8.76]], "O": [[2.5, 1.95, 1.84], [7.85, 9.03, 11.16], [1.3, 0.42, 7.59], [5.28, 9.28, 9.57], [4.82, 0.8, 2.56], [3.53, 10.94, 8.57], [9.05, 11.03, 4.32], [1.65, 7.24, 1.38], [2.46, 8.46, 7.66], [4.87, 5.29, 7.68], [7.5, 11.03, 8.98], [1.15, 10.08, 5.66], [6.6, 7.63, 4.68], [8.46, 9.25, 2.44], [5.49, 5.52, 3.68], [2.82, 0.1, 3.9], [0.73, 8.07, 9.96], [7.66, 4.38, 8.6], [10.9, 2.63, 7.5], [7.07, 2.13, 9.82], [0.11, 5.35, 6.76], [7.21, 4.27, 2.19], [9.94, 1.7, 9.72], [3.85, 7.22, 2.62], [9.08, 8.42, 4.99], [4.76, 6.76, 9.99], [2.12, 8.83, 3.42], [10.4, 6.04, 9.18], [5.31, 9.33, 3.37], [3.53, 3.42, 8.54], [5.28, 2.73, 6.63], [9.63, 7.28, 0.86], [4.76, 3.35, 1.94], [3.6, 2.66, 4.11], [9.57, 11.18, 7.33], [8.26, 0.43, 0.13], [7.31, 7.84, 8.54], [2.98, 5.25, 11.12], [9.8, 2.3, 5.0], [10.3, 9.78, 0.58], [8.3, 4.13, 11.13], [5.58, 0.25, 10.83], [1.18, 3.27, 5.02], [9.62, 4.81, 5.01], [11.16, 10.87, 9.75], [10.86, 9.39, 3.33], [5.65, 4.16, 10.32], [7.57, 6.44, 10.6], [5.87, 0.69, 5.02], [3.01, 9.03, 11.15], [0.11, 0.75, 3.63], [2.85, 7.01, 5.23], [2.68, 0.49, 10.99], [2.41, 4.99, 3.47], [9.13, 1.89, 2.67], [5.3, 7.88, 6.89], [2.37, 6.02, 8.46], [8.42, 6.6, 6.73], [5.49, 8.19, 0.85], [7.49, 1.35, 6.85], [0.24, 1.37, 0.71], [11.11, 7.85, 7.11], [3.93, 10.3, 5.88], [9.67, 4.83, 2.24], [1.47, 10.61, 1.61], [0.24, 6.79, 4.1], [5.29, 5.79, 1.23], [7.1, 3.03, 4.74], [7.35, 9.93, 6.6], [3.28, 4.41, 5.99], [7.45, 6.84, 2.18]], "Si": [[3.92, 2.14, 2.59], [9.02, 8.79, 0.98], [2.64, 3.86, 4.58], [4.28, 3.84, 7.15], [7.92, 11.21, 7.43], [7.07, 0.61, 10.3], [6.45, 2.0, 5.77], [7.2, 3.7, 10.0], [5.61, 4.65, 2.31], [9.86, 1.09, 3.88], [1.76, 0.81, 0.99], [9.33, 9.5, 3.8]], "Ta": [[6.39, 8.03, 10.42], [7.1, 8.07, 6.45], [5.78, 7.37, 2.94], [4.02, 10.55, 10.27], [1.19, 10.42, 3.81], [0.62, 6.91, 8.5], [2.51, 10.22, 7.03], [10.9, 0.83, 8.24], [4.66, 10.89, 4.08], [2.03, 6.93, 3.52], [10.94, 3.69, 5.97], [4.07, 4.94, 9.68], [8.48, 5.63, 1.11], [10.15, 0.46, 11.11]]}}, "density": {"method": "The volume that VASP's r²SCAN+rVV10 gave after the learned potential's quench.", "known_error": "It was 4% from the measured density (root mean square) in 45 oxide glasses and dense films.", "g_per_cm3": 5.86}, "thermal_conductivity": {"method": "Calculated by the harmonic theory of Allen and Feldman, in r²SCAN+rVV10 without spin, by our plane-wave PAW DFT code. That relaxed the cell's atoms again at its volume, to 0.003 eV/Å, and found its force constants by perturbation theory, at 500 eV and Γ. They were interpolated to 4×4×4 wavevectors, with the long-ranged forces of the Born charges. A mode's diffusivity sums its couplings to the others by the heat flux, and we gave that sum's delta function a Gaussian's standard deviation of 1.2 meV, which is four spacings of the lower half of the modes. The modes have Bose–Einstein statistics, and the structure is frozen at every temperature. Anharmonicity, the long free paths of sound waves, any electrons' heat and a film's interfaces are left out.", "known_error": "It usually reads low, and it failed its check on films. For about 55 bulk oxide glasses at room temperature, it gave a median 0.8 of the measured value, and 0.65 to 1.1 for eight in ten. About a quarter of those were measured as diffusivities, which we multiplied by our own heat capacities. For 19 oxide and nitride films the median was 0.8 too, but that range was 0.5 to 1.6, and it predicted the changes between one laboratory's films no better than assuming none. In–Zn and In–Ga–Zn oxides read 0.45 to 0.75, and no oxide of Hf or Zr could be checked. Other temperatures are nearly unchecked, and the cold values can be much lower still, as Si₃N₄'s was at 100 K.", "cautions": ["Some of these results are doubtful; see the notes after them."], "at_300_k_w_per_m_k": 0.599, "along_x_y_and_z_at_300_k_w_per_m_k": [0.568, 0.619, 0.608], "by_temperature_w_per_m_k": {"100 K": 0.313, "150 K": 0.419, "200 K": 0.497, "250 K": 0.554, "300 K": 0.599, "400 K": 0.659, "500 K": 0.696, "600 K": 0.72}, "notes_on_the_results": {"cautions": ["In this cell, some interpolated modes away from Γ are imaginary, and are left out."]}}, "dielectric_response": {"method": "Perturbation theory in r²SCAN+rVV10 by our DFT code, on a shifted 2×2×2 mesh, with the ions' part from the harmonic modes at Γ. One soft mode can dominate that part in a cell.", "known_error": "These weren't themselves checked against measurements. In 356 oxide cells both constants were a median 2% above those of a method in VASP, whose static constant erred by about 25% against measured oxides. That one was 1.6 to 1.8 times too high for five of nine films with much La or Zr, and only 0.4 to 0.6 of the four highest measured constants, those of Nb₂O₅, SrTa₂O₆, LaLuO₃ and a bismuth borate.", "electronic_dielectric_constant": 3.38, "static_dielectric_constant": 11.8, "mean_born_charges_e": {"Hf": 4.63, "O": -2.13, "Si": 3.68, "Ta": 5.65}}, "run_times": ["r²SCAN+rVV10 relaxation, perturbation theory with a field and Allen–Feldman sums in our DFT code (103 atoms): 631 s on 16 vCPUs (AMD EPYC)."]}